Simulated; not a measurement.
{"formula": "SrAgO2", "space_group": "P4/mmm", "property": "electric field gradients and quadrupole couplings", "method": {"name": "r²SCAN", "program": "dft", "known_error": "In our tests on 74 crystals, 83 quadrupole couplings of various elements lay typically 10% from the measured ones, and within 25% four times in five, though small ones can be far off."}, "notes": ["The gradients are for atoms at rest. Vzz is the tensor's principal value of largest size. A coupling is the size of eQVzz/h, for the isotope's tabulated quadrupole moment Q (Stone, IAEA, INDC(NDS)-0833, 2021)."], "caution": "Some of these results are doubtful; see the notes after them.", "values": {"sites": {"Ag": {"Vzz_1e21_V_per_m2": 11.3, "asymmetry": 0.0}, "Sr": {"Vzz_1e21_V_per_m2": -0.51, "asymmetry": 0.0, "isotope": "87Sr", "quadrupole_coupling_size_MHz": 3.74, "highest_NQR_line_MHz": 0.623}, "O": {"Vzz_1e21_V_per_m2": 15.4, "asymmetry": 0.11, "Vzz_axis": "at right angles to c (towards a neighbouring Ag)", "isotope": "17O", "quadrupole_coupling_size_MHz": 9.52, "highest_NQR_line_MHz": 2.85}}}, "structure": {"cell": {"a": 4.198, "c": 3.363}, "sites": [["Ag", "1a", 0, 0, 0], ["Sr", "1d", 0.5, 0.5, 0.5], ["O", "2f", 0, 0.5, 0]], "relaxed_in": "r²SCAN", "starting_structure": "a calculated one from the Alexandria database"}, "ground_state": {"method": "r²SCAN", "program": "dft", "energy_above_hull_meV_per_atom": 0, "magnetic_order": "none"}, "notes_on_the_results": {"notes": ["Among the atoms of O, Vzz lies along 2 different directions.", "By Löwdin's projections, O's p orbital along the axis of Vzz holds 1.44 electrons, and the two across it 1.78 each on average. These counts move charge from anions to cations, so they compare only between sites with like neighbours, and to about 0.03 electron. In our tests such counts followed large changes of a gradient, but not always those of about 10%.", "At Ag and Sr, a coarser mesh of k-points may change the gradient by up to a quarter, or by 0.04 × 10²¹ V/m² where it is small.", "The remaining notes are on the crystal's structure and ground state.", "The crystal's relaxation began in space group Pmma with 8 atoms in the primitive cell, and ended within 0.03 Å of the higher symmetry of space group P4/mmm.", "Learned potentials relaxed some other structures of this formula and put them higher, and DFT didn't calculate them, so one may still be lower.", "By the formula's charges, there are holes on its Ag or its anions, which r²SCAN may spread too far. So the real crystal may have moments or a gap, as most other salts with such holes do in our calculations."]}, "run_times": {"this_property": ["r²SCAN single point with electric field gradients (4 atoms, 16,606 k-points): 15 s on 16 vCPUs (Intel Xeon).", "r²SCAN single point with electric field gradients (4 atoms, 6,400 k-points): 20 s on 4 vCPUs (Intel Xeon).", "r²SCAN single point (4 atoms, 3,388 k-points): 24 s on 4 vCPUs (Intel Xeon).", "Together these used 6.9 vCPU-minutes."]}}